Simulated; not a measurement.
{"formula": "Mg4HfZn5", "space_group": "P4/mmm", "property": "Bader charges", "method": {"name": "r²SCAN, with Bader's analysis of the density", "program": "our DFT code", "known_error": "In our tests on over 100 crystals, our DFT code's and VASP's mean charges of an element differed by 0.01 e in the median, and by about 0.3 e at most, in perchlorates, where our DFT code's match a calculation with all the electrons."}, "notes": ["Sites are numbered by element in the order of the structure's list, and are given only where an element's atoms differ by 0.05 e or more.", "A Bader charge is not an oxidation state: in a salt it's usually smaller, and in an alloy it also counts how the atoms share the space.", "Our own script averages the atoms' charges, and gives any maximum of the density on a bond between two like atoms of a non-metal or metalloid to those atoms.", "Electrons between the atoms, as in an electride, count as an atom's unless the density has a maximum there.", "The values leave out spin–orbit coupling."], "values": {"mean_charges_e": {"Mg": 1.54, "Hf": 1.0, "Zn": -1.44}, "charges_of_unlike_sites_e": {"Zn1": -1.5, "Zn2": -1.24, "Zn3": -1.6}, "mean_basin_volumes_Å3": {"Mg": 6.3, "Hf": 17.1, "Zn": 26.1}}, "structure": {"cell": {"a": 3.202, "c": 16.885}, "sites": [["Mg", "2g", 0, 0, 0.2015], ["Mg", "2g", 0, 0, 0.4004], ["Hf", "1a", 0, 0, 0], ["Zn", "1d", 0.5, 0.5, 0.5], ["Zn", "2h", 0.5, 0.5, 0.1035], ["Zn", "2h", 0.5, 0.5, 0.3006]], "relaxed_in": "r²SCAN", "starting_structure": "a calculated one from the Alexandria database"}, "ground_state": {"method": "r²SCAN", "program": "our DFT code", "energy_above_hull_meV_per_atom": 58, "magnetic_order": "none"}, "run_times": {"this_property": ["Our DFT code, r²SCAN single point with Bader charges (10 atoms, 484 k-points): 23 s on 4 vCPUs (AMD EPYC)."]}}